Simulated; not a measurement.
{"formula": "Ca2Ta2O7", "space_group": "C2/m", "property": "elastic stiffness", "method": {"name": "r²SCAN, from the stresses under strains of about 1% with the atoms relaxed, at 0 K", "program": "dft", "known_error": "In our tests of r²SCAN on semiconductors and insulators without moments, the bulk modulus was typically 6% from the measured one (167 crystals), and the shear modulus 4%, mostly too high (57)."}, "notes": ["The constants are the independent ones, in Voigt's notation, with x along a and y in the plane of a and b.", "The first three moduli are a polycrystal's, as Hill's means of Reuss's and Voigt's bounds, and they give the sound speeds and the Debye temperature. The hydrostatic bulk modulus is a single crystal's, in the limit of zero pressure. The minimum conductivity is Cahill's estimate of what vibrations alone would carry in the same solid fully disordered, at high temperature, and isn't the crystal's.", "An elastically stable crystal can still have unstable vibrations.", "The values leave out spin–orbit coupling.", "The remaining notes are on the crystal's structure and ground state.", "In a wide-gap oxide of Ti, V, Nb, Ta, Mo or W, the gap in r²SCAN is typically 0 to 15% below the measured edge of absorption, by our tests."], "caution": "The crystal's structure or ground state is in some doubt; see the notes after the results.", "values": {"bulk_modulus_GPa": 96.8, "shear_modulus_GPa": 32.3, "young_modulus_GPa": 87.3, "poisson_ratio": 0.35, "elastically_stable": true, "elastic_constants_GPa": {"C11": 211, "C12": 80.0, "C13": 88.5, "C22": 104, "C23": 73.6, "C33": 127, "C44": 37.5, "C55": 44.7, "C66": 32.3, "C15": -17.0, "C25": 16.8, "C35": -2.4, "C46": 12.0}, "density_g_per_cm3": 5.22, "hydrostatic_bulk_modulus_GPa": 90.6, "bulk_modulus_bounds_GPa": [90.6, 103], "shear_modulus_bounds_GPa": [28.4, 36.3], "universal_anisotropy_index": 1.5, "bulk_over_shear_modulus": 2.99, "young_moduli_along_x_y_z_GPa": [122, 45.9, 66.8], "linear_compressibilities_along_x_y_z_per_TPa": [0.36, 7.37, 3.29], "longitudinal_sound_speed_km_per_s": 5.18, "transverse_sound_speed_km_per_s": 2.49, "mean_sound_speed_km_per_s": 2.8, "debye_temperature_K": 330, "minimum_lattice_thermal_conductivity_W_per_m_K": 0.89}, "structure": {"cell": {"a": 6.709, "b": 9.698, "c": 5.514, "beta": 100.68}, "sites": [["Ca", "4g", 0, 0.3122, 0], ["Ta", "4i", 0.255, 0, 0.3906], ["O", "2c", 0, 0, 0.5], ["O", "4i", 0.4345, 0, 0.707], ["O", "8j", 0.2265, 0.1588, 0.2055]], "relaxed_in": "r²SCAN", "starting_structure": "a calculated one from the Alexandria database"}, "ground_state": {"method": "r²SCAN", "program": "dft", "energy_above_hull_meV_per_atom": 58, "magnetic_order": "none"}, "notes_on_the_results": {"notes": ["The remaining notes are on the crystal's structure and ground state.", "The crystal lies 58 meV per atom above another structure of this formula, one built by analogy with a form of Ca₂Nb₂O₇, in space group P2_1.", "Another structure of this formula, a measured one (COD 1001177) in space group Fd-3m, lies 42 meV per atom below the crystal."]}, "run_times": {"this_property": ["r²SCAN relaxation in a fixed cell for the elastic constants, 9 runs (11 atoms, 120 k-points): from 7 s (2 steps) to 15 s (5 steps) on 16 vCPUs (AMD EPYC), summing to 1.7 min."]}}